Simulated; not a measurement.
{"formula": "Ti4SnC2Sb", "space_group": "P-6m2", "property": "optical response and colour of a metal", "method": {"name": "r²SCAN", "program": "dft", "known_error": "In our tests on 21 metals, its reflectance near 633 nm missed the measured one by 4 percentage points in the median, but by 19 to 28 in copper, TiN and AuAl₂, and in an earlier test by 38 in VN."}, "notes": ["The spectrum is that of independent particles, without local fields or spin–orbit coupling. The free electrons' damping isn't calculated, but taken as 0.1 eV. The transitions between bands are smeared by 0.1 eV, and their lifetimes, which would smooth peaks and dips, are left out.", "A reflectance is a flat surface's at normal incidence, and the colour is that of its mirror reflection in daylight. They and ε are means over polarisations. The film is free-standing and has that mean ε, and the sunlight is AM1.5G. The sphere is far smaller than the wavelength, and a value for a range is a mean over photon energy. The dip is the lowest clear local minimum from 390 to 750 nm, and its place is only rough.", "The lowest plasmon is taken as the first energy at which ε₁ rises through zero with an ε₂ under 2, or under 5 if that zero is sharp. The strongest peak of energy loss can lie far higher. Over 8 eV ε₁ often grazes zero, so the plasmon can be many eV wide, and another zero could have counted. Its energy hasn't been tested against measurement."], "structure": {"cell": {"a": 3.202, "c": 13.429}, "sites": [["Ti", "2g", 0, 0, 0.336], ["Ti", "2h", "1/3", "2/3", 0.1723], ["Sn", "1a", 0, 0, 0], ["C", "2i", "2/3", "1/3", 0.2537], ["Sb", "1d", "1/3", "2/3", 0.5]], "relaxed_in": "r²SCAN", "starting_structure": "a calculated one from the Open Quantum Materials Database"}, "values": {"unscreened_plasma_energy_of_free_electrons_eV": 4.42, "least_unscreened_plasma_energy_over_polarisations_eV": 2.53, "polarisation_of_plasmon_and_onset": "across c", "lowest_plasmon_eV": 16.48, "interband_onset_eV": null, "reflectance_percent": {"450 nm": 42, "550 nm": 47, "633 nm": 49, "650 nm": 50}, "permittivity_at_633_nm": {"ε1": 0.7, "ε2": 16}, "dip_in_reflectance": {"wavelength_nm": 410, "reflectance_percent": 40}, "interband_ε2": {"0.5 eV": 52, "0.75 eV": 49, "1 eV": 34, "1.25 eV": 25, "1.5 eV": 20, "2 eV": 15, "3 eV": 12, "5 eV": 14}, "colour_CIELAB": {"L*": 74, "a*": -1, "b*": 5, "C*": 5}, "sunlight_absorbed_by_an_opaque_piece_percent": 44, "daylight_through_a_10_nm_film_percent": 29, "width_of_hyperbolic_range_eV": 0.0, "absorption_of_a_small_sphere_in_water_um2_per_um3": {"400 to 700 nm": 15, "700 to 1350 nm": 6.2}, "mean_interband_ε2_from_800_to_2500_nm": 35}, "ground_state": {"method": "r²SCAN", "program": "dft", "energy_above_hull_meV_per_atom": 32, "magnetic_order": "none"}, "notes_on_the_results": {"notes": ["The free electrons' plasma energy is 4.42 eV (5.1 across c and 2.5 along c). The plasmon is given for light polarised across c, where the crystal conducts best. That polarisation's ε₁ first rises through zero at 1.79 eV, but with an ε₂ of 18 that is too damped to count as a plasmon. The lowest zero that is sharp, or has little loss, is the plasmon at 16.48 eV.", "Up to 8 eV, the mean ε₂ of the transitions between bands has local peaks of 17 at 3.4 eV and 14 at 5.1 eV. For light polarised across c, the ε₂ of the transitions between bands is already over 1 at 0.3 eV, the lowest energy that is looked at, so no onset is given. A clear window, in which it stays under 1 just above the plasmon, is looked for only where the plasmon lies under 5 eV.", "At 633 nm, depending on the polarisation, it reflects 52% across c and 43% along c, a contrast of 8 points by the unrounded values.", "Between 0.5 and 5 eV, a small sphere of it in water absorbs with its most prominent peak at 2.82 eV, where its cross-section for each volume is 18 μm² per μm³ and ε is 2.9 + 13i for the polarisation that absorbs most. By 5 eV that cross-section has risen further, to 40. The sphere's plasmon needs ε₁ near −3.5 and a small ε₂.", "From 3.93 eV to 5.10 eV, ε₁ is negative for one polarisation and positive for another, and that is the widest of several such stretches. But to count as hyperbolic it has to be larger in size than ε₂ in both, and no such range is 0.05 eV wide. Within that stretch it comes nearest at 4.75 eV, where ε is −3.4 + 10i across c and 3.8 + 12i along c."]}, "run_times": {"this_property": ["r²SCAN single point with independent-particle optics (8 atoms, 784 k-points, 101 bands, k·p interpolation between the k-points): 83 s on 4 vCPUs (AMD EPYC)."]}}